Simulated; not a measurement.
{"material": "amorphous Al₀.₈Si₀.₂O₁.₃₇N₀.₁₅ on GaN", "family": "amorphous insulators on GaN and silicon carbide", "design": {"channel": "GaN", "host": "Al", "guest": "Si", "share": 0.2, "nitrogen": 0.1}, "what": "one periodic stack of amorphous Al₀.₈Si₀.₂O₁.₃₇N₀.₁₅ and GaN(0001), with two interfaces", "formula": "Al40Ga120H18N128O77Si10", "method": "Quenched from the melt with the learned potential PET-MAD, and partly relaxed in r²SCAN with the channel's inner planes held. The barriers use this stack's line-up, HSE06 edges for the channel, and dielectric-dependent PBE0 edges for the vibrating glass. The channel is two mirrored halves, whose backs are capped with hydrogen and face each other across a gap.", "check_against_measurements": {"summary": "Barriers for holes were compared with 18 photoemission values from three groups, mostly of simple oxides on GaN. A change of insulator within one group's values was 0.63 eV off, against 1.03 eV for predicting no change, but among the metal oxides alone it was hardly better than predicting no change. Barriers for electrons failed the same check (1.6 eV off, no better than no change), and oxynitrides, the interface's own dipole and the other properties are unchecked.", "properties": {"barrier for holes": {"bar": "missed, with an error in a change of 0.63 eV, where 0.5 was allowed and predicting no change gives 1.03", "least_change_taken_as_resolved": "0.65 eV"}}, "failed": {"barrier for electrons": "an error in a change of 1.63 eV, against a bar of 0.50 and 1.60 for predicting no change"}}, "known_limit": "Against 12 measured cases on GaN and SiC, ten of this method's conduction edges were within about 0.8 eV, as often high as low. MgO's was about 3 eV too low, and that of an oxide of Al and Ti 1.5 eV too high. So a change in the barrier for electrons between insulators was no better than predicting none.", "caveats": ["By our own rule, a cell is partly crystallised if its cations' strongest Bragg peak is over half a perfect crystal's. Glassy ones have 0.15 to 0.4 of it, and some lie between.", "The hybrid's gaps of these glasses can miss those of real films by about 2 eV either way. Silica's is 9.9 eV against a measured 8.9 (Afanas'ev and Stesmans, 2000), and MgO's barriers on GaN are 2.3 eV for holes and 0.1 for electrons, against a measured 1.2 and 2.8 (Supardan and colleagues, 2019)."], "against_photoemission": "This very pair wasn't compared. In the check's Al₂O₃ on GaN, the insulator's conduction edge over the channel's valence edge is 0.13 eV above the median of 3 series of measurements (whose values span 0.8 eV), and the barrier for holes is within 0.1 eV of the median of 2 series of measurements (whose values span 0.8 eV). Nitrogen moves the valence edge, and this design may miss by another amount.", "quench_ps": 13.8, "partly_crystallised": false, "strongest_bragg_peak_of_the_cations": 0.217, "barriers_ev": {"electrons": 2.974, "holes": 0.891}, "r2scan_gap_at_one_k_point_ev": 1.45, "largest_force_left_ev_angstrom": 0.064, "structure_from_learned_potential": {"lattice_angstrom": [[9.567, 5.524, 0.0], [-9.567, 5.524, 0.0], [0.0, 0.0, 45.904]], "sites_fractional": [["Ga", 0.9925, 0.4899, 0.6144], ["Ga", 0.1659, 0.8308, 0.6112], ["Ga", 0.9981, 0.9919, 0.6117], ["Ga", 0.17, 0.3344, 0.608], ["Ga", 0.3434, 0.6701, 0.6138], ["Ga", 0.3418, 0.1821, 0.6126], ["Ga", 0.5105, 0.4957, 0.6095], ["Ga", 0.6683, 0.8333, 0.6063], ["Ga", 0.5084, 0.0013, 0.613], ["Ga", 0.6633, 0.328, 0.6131], ["Ga", 0.8083, 0.6493, 0.6114], ["Ga", 0.8347, 0.1608, 0.6098], ["N", 0.1666, 0.66, 0.6003], ["N", 0.3382, 0.0058, 0.6002], ["N", 0.1658, 0.1615, 0.5986], ["N", 0.3401, 0.5002, 0.5981], ["N", 0.5013, 0.8371, 0.5963], ["N", 0.5052, 0.3295, 0.5948], ["N", 0.6622, 0.6668, 0.5932], ["N", 0.8394, 0.0003, 0.5958], ["N", 0.6725, 0.1682, 0.5976], ["N", 0.8314, 0.4951, 0.5987], ["N", 0.9897, 0.8209, 0.5987], ["N", 0.001, 0.3304, 0.5966], ["Ga", 0.1665, 0.6648, 0.5562], ["Ga", 0.3351, 0.0018, 0.556], ["Ga", 0.1667, 0.1652, 0.5549], ["Ga", 0.3356, 0.5016, 0.555], ["Ga", 0.4992, 0.834, 0.5543], ["Ga", 0.5009, 0.3326, 0.5537], ["Ga", 0.6666, 0.6662, 0.5526], ["Ga", 0.8348, 0.0006, 0.5537], ["Ga", 0.6671, 0.1674, 0.555], ["Ga", 0.833, 0.499, 0.5556], ["Ga", 0.9977, 0.8309, 0.5554], ["Ga", 0.9995, 0.3334, 0.5544], ["N", 0.0, 0.5, 0.5407], ["N", 0.1667, 0.8333, 0.5407], ["N", 0.0, 0.0, 0.5407], ["N", 0.1667, 0.3333, 0.5407], ["N", 0.3333, 0.6667, 0.5407], ["N", 0.3333, 0.1667, 0.5407], ["N", 0.5, 0.5, 0.5407], ["N", 0.6667, 0.8333, 0.5407], ["N", 0.5, 0.0, 0.5407], ["N", 0.6667, 0.3333, 0.5407], ["N", 0.8333, 0.6667, 0.5407], ["N", 0.8333, 0.1667, 0.5407], ["Ga", 0.0, 0.5, 0.4981], ["Ga", 0.1667, 0.8333, 0.4981], ["Ga", 0.0, 0.0, 0.4981], ["Ga", 0.1667, 0.3333, 0.4981], ["Ga", 0.3333, 0.6667, 0.4981], ["Ga", 0.3333, 0.1667, 0.4981], ["Ga", 0.5, 0.5, 0.4981], ["Ga", 0.6667, 0.8333, 0.4981], ["Ga", 0.5, 0.0, 0.4981], ["Ga", 0.6667, 0.3333, 0.4981], ["Ga", 0.8333, 0.6667, 0.4981], ["Ga", 0.8333, 0.1667, 0.4981], ["N", 0.1667, 0.6667, 0.4841], ["N", 0.3333, 1.0, 0.4841], ["N", 0.1667, 0.1667, 0.4841], ["N", 0.3333, 0.5, 0.4841], ["N", 0.5, 0.8333, 0.4841], ["N", 0.5, 0.3333, 0.4841], ["N", 0.6667, 0.6667, 0.4841], ["N", 0.8333, 1.0, 0.4841], ["N", 0.6667, 0.1667, 0.4841], ["N", 0.8333, 0.5, 0.4841], ["N", 0.0, 0.8333, 0.4841], ["N", 1.0, 0.3333, 0.4841], ["Ga", 0.1667, 0.6667, 0.4415], ["Ga", 0.3333, 1.0, 0.4415], ["Ga", 0.1667, 0.1667, 0.4415], ["Ga", 0.3333, 0.5, 0.4415], ["Ga", 0.5, 0.8333, 0.4415], ["Ga", 0.5, 0.3333, 0.4415], ["Ga", 0.6667, 0.6667, 0.4415], ["Ga", 0.8333, 1.0, 0.4415], ["Ga", 0.6667, 0.1667, 0.4415], ["Ga", 0.8333, 0.5, 0.4415], ["Ga", 0.0, 0.8333, 0.4415], ["Ga", 1.0, 0.3333, 0.4415], ["N", 0.0, 0.5, 0.4275], ["N", 0.1667, 0.8333, 0.4275], ["N", 0.0, 0.0, 0.4275], ["N", 0.1667, 0.3333, 0.4275], ["N", 0.3333, 0.6667, 0.4275], ["N", 0.3333, 0.1667, 0.4275], ["N", 0.5, 0.5, 0.4275], ["N", 0.6667, 0.8333, 0.4275], ["N", 0.5, 0.0, 0.4275], ["N", 0.6667, 0.3333, 0.4275], ["N", 0.8333, 0.6667, 0.4275], ["N", 0.8333, 0.1667, 0.4275], ["Ga", 0.0, 0.5, 0.3849], ["Ga", 0.1667, 0.8333, 0.3849], ["Ga", 0.0, 0.0, 0.3849], ["Ga", 0.1667, 0.3333, 0.3849], ["Ga", 0.3333, 0.6667, 0.3849], ["Ga", 0.3333, 0.1667, 0.3849], ["Ga", 0.5, 0.5, 0.3849], ["Ga", 0.6667, 0.8333, 0.3849], ["Ga", 0.5, 0.0, 0.3849], ["Ga", 0.6667, 0.3333, 0.3849], ["Ga", 0.8333, 0.6667, 0.3849], ["Ga", 0.8333, 0.1667, 0.3849], ["N", 0.1667, 0.6667, 0.371], ["N", 0.3333, 1.0, 0.371], ["N", 0.1667, 0.1667, 0.371], ["N", 0.3333, 0.5, 0.371], ["N", 0.5, 0.8333, 0.371], ["N", 0.5, 0.3333, 0.371], ["N", 0.6667, 0.6667, 0.371], ["N", 0.8333, 1.0, 0.371], ["N", 0.6667, 0.1667, 0.371], ["N", 0.8333, 0.5, 0.371], ["N", 0.0, 0.8333, 0.371], ["N", 1.0, 0.3333, 0.371], ["H", 0.3333, 1.0, 0.3487], ["H", 0.1667, 0.1667, 0.3487], ["H", 0.3333, 0.5, 0.3487], ["H", 0.5, 0.8333, 0.3487], ["H", 0.6667, 0.6667, 0.3487], ["H", 0.6667, 0.1667, 0.3487], ["H", 0.8333, 0.5, 0.3487], ["H", 0.0, 0.8333, 0.3487], ["H", 1.0, 0.3333, 0.3487], ["Ga", 0.9956, 0.5062, 0.0001], ["Ga", 0.1673, 0.8373, 0.0066], ["Ga", 0.9976, 0.0045, 0.0001], ["Ga", 0.1643, 0.3404, 0.0], ["Ga", 0.3409, 0.6721, 0.9995], ["Ga", 0.3254, 0.1691, 0.9974], ["Ga", 0.5152, 0.5043, 0.0018], ["Ga", 0.676, 0.8394, 0.0046], ["Ga", 0.5134, 0.0091, 0.9998], ["Ga", 0.6653, 0.3327, 1.0], ["Ga", 0.8251, 0.664, 0.9971], ["Ga", 0.8371, 0.1777, 0.9998], ["N", 0.1705, 0.6703, 0.0131], ["N", 0.3381, 0.0054, 0.0112], ["N", 0.1636, 0.1713, 0.0137], ["N", 0.3404, 0.503, 0.0118], ["N", 0.504, 0.8382, 0.0148], ["N", 0.493, 0.3258, 0.0138], ["N", 0.6724, 0.6746, 0.017], ["N", 0.8382, 0.0117, 0.015], ["N", 0.6704, 0.1731, 0.0155], ["N", 0.8309, 0.5031, 0.0141], ["N", 0.9999, 0.8377, 0.0139], ["N", 0.0037, 0.3452, 0.0148], ["Ga", 0.1669, 0.6651, 0.057], ["Ga", 0.3363, 0.0031, 0.0564], ["Ga", 0.1664, 0.1673, 0.0562], ["Ga", 0.3344, 0.5, 0.0559], ["Ga", 0.5004, 0.834, 0.0569], ["Ga", 0.4991, 0.3317, 0.0563], ["Ga", 0.6679, 0.6672, 0.058], ["Ga", 0.8347, 0.0026, 0.0572], ["Ga", 0.6679, 0.168, 0.0571], ["Ga", 0.8326, 0.5004, 0.0563], ["Ga", 0.9975, 0.8333, 0.0569], ["Ga", 0.0001, 0.3345, 0.0567], ["N", 0.0, 0.5, 0.0705], ["N", 0.1667, 0.8333, 0.0705], ["N", 0.0, 0.0, 0.0705], ["N", 0.1667, 0.3333, 0.0705], ["N", 0.3333, 0.6667, 0.0705], ["N", 0.3333, 0.1667, 0.0705], ["N", 0.5, 0.5, 0.0705], ["N", 0.6667, 0.8333, 0.0705], ["N", 0.5, 0.0, 0.0705], ["N", 0.6667, 0.3333, 0.0705], ["N", 0.8333, 0.6667, 0.0705], ["N", 0.8333, 0.1667, 0.0705], ["Ga", 0.0, 0.5, 0.1132], ["Ga", 0.1667, 0.8333, 0.1132], ["Ga", 0.0, 0.0, 0.1132], ["Ga", 0.1667, 0.3333, 0.1132], ["Ga", 0.3333, 0.6667, 0.1132], ["Ga", 0.3333, 0.1667, 0.1132], ["Ga", 0.5, 0.5, 0.1132], ["Ga", 0.6667, 0.8333, 0.1132], ["Ga", 0.5, 0.0, 0.1132], ["Ga", 0.6667, 0.3333, 0.1132], ["Ga", 0.8333, 0.6667, 0.1132], ["Ga", 0.8333, 0.1667, 0.1132], ["N", 0.1667, 0.6667, 0.1271], ["N", 0.3333, 1.0, 0.1271], ["N", 0.1667, 0.1667, 0.1271], ["N", 0.3333, 0.5, 0.1271], ["N", 0.5, 0.8333, 0.1271], ["N", 0.5, 0.3333, 0.1271], ["N", 0.6667, 0.6667, 0.1271], ["N", 0.8333, 1.0, 0.1271], ["N", 0.6667, 0.1667, 0.1271], ["N", 0.8333, 0.5, 0.1271], ["N", 0.0, 0.8333, 0.1271], ["N", 1.0, 0.3333, 0.1271], ["Ga", 0.1667, 0.6667, 0.1697], ["Ga", 0.3333, 1.0, 0.1697], ["Ga", 0.1667, 0.1667, 0.1697], ["Ga", 0.3333, 0.5, 0.1697], ["Ga", 0.5, 0.8333, 0.1697], ["Ga", 0.5, 0.3333, 0.1697], ["Ga", 0.6667, 0.6667, 0.1697], ["Ga", 0.8333, 1.0, 0.1697], ["Ga", 0.6667, 0.1667, 0.1697], ["Ga", 0.8333, 0.5, 0.1697], ["Ga", 0.0, 0.8333, 0.1697], ["Ga", 1.0, 0.3333, 0.1697], ["N", 0.0, 0.5, 0.1837], ["N", 0.1667, 0.8333, 0.1837], ["N", 0.0, 0.0, 0.1837], ["N", 0.1667, 0.3333, 0.1837], ["N", 0.3333, 0.6667, 0.1837], ["N", 0.3333, 0.1667, 0.1837], ["N", 0.5, 0.5, 0.1837], ["N", 0.6667, 0.8333, 0.1837], ["N", 0.5, 0.0, 0.1837], ["N", 0.6667, 0.3333, 0.1837], ["N", 0.8333, 0.6667, 0.1837], ["N", 0.8333, 0.1667, 0.1837], ["Ga", 0.0, 0.5, 0.2263], ["Ga", 0.1667, 0.8333, 0.2263], ["Ga", 0.0, 0.0, 0.2263], ["Ga", 0.1667, 0.3333, 0.2263], ["Ga", 0.3333, 0.6667, 0.2263], ["Ga", 0.3333, 0.1667, 0.2263], ["Ga", 0.5, 0.5, 0.2263], ["Ga", 0.6667, 0.8333, 0.2263], ["Ga", 0.5, 0.0, 0.2263], ["Ga", 0.6667, 0.3333, 0.2263], ["Ga", 0.8333, 0.6667, 0.2263], ["Ga", 0.8333, 0.1667, 0.2263], ["N", 0.1667, 0.6667, 0.2403], ["N", 0.3333, 1.0, 0.2403], ["N", 0.1667, 0.1667, 0.2403], ["N", 0.3333, 0.5, 0.2403], ["N", 0.5, 0.8333, 0.2403], ["N", 0.5, 0.3333, 0.2403], ["N", 0.6667, 0.6667, 0.2403], ["N", 0.8333, 1.0, 0.2403], ["N", 0.6667, 0.1667, 0.2403], ["N", 0.8333, 0.5, 0.2403], ["N", 0.0, 0.8333, 0.2403], ["N", 1.0, 0.3333, 0.2403], ["H", 0.3333, 1.0, 0.2625], ["H", 0.1667, 0.1667, 0.2625], ["H", 0.3333, 0.5, 0.2625], ["H", 0.5, 0.8333, 0.2625], ["H", 0.6667, 0.6667, 0.2625], ["H", 0.6667, 0.1667, 0.2625], ["H", 0.8333, 0.5, 0.2625], ["H", 0.0, 0.8333, 0.2625], ["H", 1.0, 0.3333, 0.2625], ["O", 0.4045, 0.397, 0.742], ["O", 0.3494, 0.5096, 0.7871], ["O", 0.7977, 0.8558, 0.7658], ["O", 0.5563, 0.7093, 0.7383], ["O", 0.603, 0.5883, 0.7793], ["N", 0.4682, 0.5279, 0.6836], ["Al", 0.2032, 0.5748, 0.8791], ["O", 0.8471, 0.3827, 0.7995], ["O", 0.1007, 0.3836, 0.8722], ["O", 0.896, 0.6598, 0.787], ["O", 0.4158, 0.144, 0.9038], ["Al", 0.5183, 0.7514, 0.8391], ["O", 0.13, 0.9262, 0.7012], ["O", 0.0903, 0.2468, 0.7545], ["O", 0.8094, 0.6973, 0.7283], ["O", 0.2597, 0.5409, 0.73], ["O", 0.4207, 0.1633, 0.8443], ["O", 0.9802, 0.5229, 0.96], ["O", 0.4689, 0.3849, 0.9384], ["Al", 0.1715, 0.2713, 0.874], ["O", 0.4378, 0.0397, 0.6955], ["Al", 0.2875, 0.969, 0.7181], ["O", 0.9051, 0.1139, 0.7975], ["O", 0.4008, 0.6946, 0.6512], ["N", 0.0261, 0.9639, 0.8036], ["O", 0.5284, 0.352, 0.8038], ["O", 0.2439, 0.8134, 0.7406], ["O", 0.3193, 0.7563, 0.8915], ["O", 0.8988, 0.7364, 0.9591], ["Si", 0.7083, 0.4671, 0.8853], ["Al", 0.8272, 0.9588, 0.6707], ["O", 0.5928, 0.6572, 0.8568], ["Al", 0.0417, 0.1886, 0.7173], ["O", 0.3312, 0.6313, 0.8413], ["Al", 0.4592, 0.5071, 0.8731], ["Al", 0.175, 0.4341, 0.7656], ["O", 0.0249, 0.7284, 0.9065], ["Al", 0.4485, 0.4175, 0.7797], ["O", 0.6258, 0.8134, 0.8074], ["O", 0.1938, 0.2213, 0.9107], ["Al", 0.9127, 0.3513, 0.8749], ["Al", 0.7471, 0.8418, 0.7273], ["O", 0.6733, 0.8416, 0.6933], ["O", 0.5942, 0.1409, 0.8065], ["Al", 0.2623, 0.4672, 0.8238], ["O", 0.1234, 0.3244, 0.9599], ["Al", 0.6582, 0.3076, 0.7921], ["N", 0.9321, 0.4034, 0.6519], ["Al", 0.727, 0.8181, 0.8737], ["O", 0.6404, 0.2904, 0.9586], ["Al", 0.5587, 0.8544, 0.9517], ["O", 0.4809, 0.9996, 0.8569], ["Al", 0.0501, 0.8078, 0.8081], ["O", 0.3868, 0.7086, 0.9608], ["Si", 0.9897, 0.2943, 0.6614], ["O", 0.1618, 0.8561, 0.65], ["Al", 0.1505, 0.6261, 0.7298], ["O", 0.548, 0.4214, 0.8819], ["O", 0.3597, 0.5405, 0.8973], ["O", 0.582, 0.0162, 0.9625], ["O", 0.0993, 0.3802, 0.8047], ["O", 0.07, 0.515, 0.7606], ["Al", 0.4258, 0.5545, 0.7212], ["O", 0.9056, 0.732, 0.6753], ["Al", 0.774, 0.681, 0.7671], ["O", 0.4075, 0.7663, 0.7795], ["Al", 0.9751, 0.5497, 0.7865], ["Al", 0.8159, 0.928, 0.8036], ["O", 0.0313, 0.5613, 0.8669], ["O", 0.6138, 0.8829, 0.8647], ["O", 0.3811, 0.3138, 0.6458], ["Al", 0.2911, 0.8186, 0.7803], ["Si", 0.6259, 0.4256, 0.945], ["O", 0.3157, 0.1155, 0.7395], ["Al", 0.541, 0.1625, 0.8793], ["O", 0.4841, 0.2977, 0.7021], ["O", 0.531, 0.8066, 0.9168], ["O", 0.3264, 0.9568, 0.8042], ["O", 0.8452, 0.9005, 0.8436], ["Al", 0.8818, 0.4041, 0.69], ["O", 0.2686, 0.2448, 0.7953], ["Al", 0.3465, 0.6593, 0.9216], ["Si", 0.0571, 0.8771, 0.6703], ["Al", 0.8442, 0.8512, 0.9425], ["O", 0.8526, 0.2256, 0.9616], ["O", 0.8816, 0.3125, 0.9132], ["O", 0.5846, 0.2644, 0.653], ["Si", 0.4538, 0.055, 0.8257], ["O", 0.6675, 0.3515, 0.7553], ["Si", 0.3391, 0.2504, 0.7216], ["Al", 0.5522, 0.7142, 0.6674], ["O", 0.1496, 0.3458, 0.6499], ["Al", 0.3521, 0.2248, 0.9233], ["O", 0.9938, 0.9718, 0.6545], ["O", 0.9784, 0.0151, 0.9586], ["Al", 0.5012, 0.9045, 0.8887], ["N", 0.9836, 0.5735, 0.7103], ["O", 0.8204, 0.6012, 0.8667], ["O", 0.6967, 0.8309, 0.9643], ["Al", 0.912, 0.2662, 0.8131], ["O", 0.9833, 0.2986, 0.6975], ["N", 0.0488, 0.8239, 0.8483], ["Al", 0.5559, 0.4131, 0.6684], ["O", 0.2632, 0.1509, 0.9587], ["O", 0.8803, 0.1312, 0.6514], ["O", 0.1578, 0.538, 0.921], ["Al", 0.0167, 0.3965, 0.9401], ["Al", 0.6376, 0.3258, 0.7196], ["O", 0.9002, 0.0144, 0.7102], ["O", 0.5809, 0.028, 0.6511], ["Al", 0.5214, 0.7042, 0.777], ["Al", 0.7108, 0.184, 0.9364], ["O", 0.7327, 0.4761, 0.6945], ["Si", 0.8706, 0.6317, 0.7036], ["O", 0.7039, 0.2342, 0.6979], ["N", 0.3233, 0.3757, 0.8485], ["O", 0.0973, 0.107, 0.8576], ["Al", 0.12, 0.1737, 0.9458], ["O", 0.7113, 0.3268, 0.8743], ["O", 0.611, 0.082, 0.9056], ["O", 0.8135, 0.8448, 0.9062], ["O", 0.128, 0.7071, 0.7982], ["O", 0.6532, 0.5303, 0.6393], ["Al", 0.0849, 0.1455, 0.7878], ["Al", 0.2964, 0.3684, 0.671], ["Si", 0.9913, 0.6883, 0.8724], ["Si", 0.5683, 0.1306, 0.674], ["N", 0.2133, 0.2471, 0.701], ["O", 0.6537, 0.5238, 0.9741], ["O", 0.8591, 0.23, 0.8477], ["Al", 0.3738, 0.2704, 0.8271], ["Al", 0.9297, 0.6233, 0.9353], ["O", 0.7058, 0.8237, 0.6445], ["Si", 0.0159, 0.9584, 0.8424], ["N", 0.7546, 0.5025, 0.921]]}, "structure_after_r2scan": {"lattice_angstrom": [[9.567, 5.524, 0.0], [-9.567, 5.524, 0.0], [0.0, 0.0, 45.904]], "sites_fractional": [["Ga", 0.9902, 0.488, 0.6144], ["Ga", 0.1638, 0.8297, 0.6112], ["Ga", 0.9958, 0.9902, 0.6119], ["Ga", 0.168, 0.3328, 0.608], ["Ga", 0.341, 0.6689, 0.6133], ["Ga", 0.3399, 0.1802, 0.6126], ["Ga", 0.5081, 0.4932, 0.6096], ["Ga", 0.6662, 0.831, 0.6066], ["Ga", 0.5067, 0.9995, 0.6129], ["Ga", 0.6609, 0.3264, 0.6132], ["Ga", 0.8071, 0.6478, 0.6117], ["Ga", 0.8328, 0.159, 0.6098], ["N", 0.1646, 0.6591, 0.6001], ["N", 0.3368, 0.0041, 0.6001], ["N", 0.1637, 0.16, 0.5986], ["N", 0.3382, 0.4984, 0.5979], ["N", 0.5002, 0.836, 0.5961], ["N", 0.5033, 0.3277, 0.5946], ["N", 0.6608, 0.665, 0.5933], ["N", 0.8372, 0.9982, 0.5958], ["N", 0.6708, 0.1668, 0.5976], ["N", 0.8295, 0.4937, 0.5986], ["N", 0.9882, 0.8202, 0.5985], ["N", 0.9991, 0.3287, 0.5965], ["Ga", 0.1662, 0.6646, 0.5563], ["Ga", 0.335, 0.0017, 0.5561], ["Ga", 0.1665, 0.165, 0.555], ["Ga", 0.3355, 0.5014, 0.555], ["Ga", 0.4993, 0.834, 0.5544], ["Ga", 0.5009, 0.3326, 0.5537], ["Ga", 0.6666, 0.6662, 0.5527], ["Ga", 0.8346, 0.0004, 0.5539], ["Ga", 0.6669, 0.1673, 0.5551], ["Ga", 0.8327, 0.4989, 0.5556], ["Ga", 0.9973, 0.8308, 0.5554], ["Ga", 0.9993, 0.3332, 0.5544], ["N", 0.0, 0.5, 0.5407], ["N", 0.1667, 0.8333, 0.5407], ["N", 0.0, 0.0, 0.5407], ["N", 0.1667, 0.3333, 0.5407], ["N", 0.3333, 0.6667, 0.5407], ["N", 0.3333, 0.1667, 0.5407], ["N", 0.5, 0.5, 0.5407], ["N", 0.6667, 0.8333, 0.5407], ["N", 0.5, 0.0, 0.5407], ["N", 0.6667, 0.3333, 0.5407], ["N", 0.8333, 0.6667, 0.5407], ["N", 0.8333, 0.1667, 0.5407], ["Ga", 0.0, 0.5, 0.4981], ["Ga", 0.1667, 0.8333, 0.4981], ["Ga", 0.0, 0.0, 0.4981], ["Ga", 0.1667, 0.3333, 0.4981], ["Ga", 0.3333, 0.6667, 0.4981], ["Ga", 0.3333, 0.1667, 0.4981], ["Ga", 0.5, 0.5, 0.4981], ["Ga", 0.6667, 0.8333, 0.4981], ["Ga", 0.5, 0.0, 0.4981], ["Ga", 0.6667, 0.3333, 0.4981], ["Ga", 0.8333, 0.6667, 0.4981], ["Ga", 0.8333, 0.1667, 0.4981], ["N", 0.1667, 0.6667, 0.4841], ["N", 0.3333, 1.0, 0.4841], ["N", 0.1667, 0.1667, 0.4841], ["N", 0.3333, 0.5, 0.4841], ["N", 0.5, 0.8333, 0.4841], ["N", 0.5, 0.3333, 0.4841], ["N", 0.6667, 0.6667, 0.4841], ["N", 0.8333, 1.0, 0.4841], ["N", 0.6667, 0.1667, 0.4841], ["N", 0.8333, 0.5, 0.4841], ["N", 0.0, 0.8333, 0.4841], ["N", 1.0, 0.3333, 0.4841], ["Ga", 0.1667, 0.6667, 0.4415], ["Ga", 0.3333, 1.0, 0.4415], ["Ga", 0.1667, 0.1667, 0.4415], ["Ga", 0.3333, 0.5, 0.4415], ["Ga", 0.5, 0.8333, 0.4415], ["Ga", 0.5, 0.3333, 0.4415], ["Ga", 0.6667, 0.6667, 0.4415], ["Ga", 0.8333, 1.0, 0.4415], ["Ga", 0.6667, 0.1667, 0.4415], ["Ga", 0.8333, 0.5, 0.4415], ["Ga", 0.0, 0.8333, 0.4415], ["Ga", 1.0, 0.3333, 0.4415], ["N", 0.0, 0.5, 0.4275], ["N", 0.1667, 0.8333, 0.4275], ["N", 0.0, 0.0, 0.4275], ["N", 0.1667, 0.3333, 0.4275], ["N", 0.3333, 0.6667, 0.4275], ["N", 0.3333, 0.1667, 0.4275], ["N", 0.5, 0.5, 0.4275], ["N", 0.6667, 0.8333, 0.4275], ["N", 0.5, 0.0, 0.4275], ["N", 0.6667, 0.3333, 0.4275], ["N", 0.8333, 0.6667, 0.4275], ["N", 0.8333, 0.1667, 0.4275], ["Ga", 0.0, 0.5, 0.3849], ["Ga", 0.1667, 0.8333, 0.3849], ["Ga", 0.0, 0.0, 0.3849], ["Ga", 0.1667, 0.3333, 0.3849], ["Ga", 0.3333, 0.6667, 0.3849], ["Ga", 0.3333, 0.1667, 0.3849], ["Ga", 0.5, 0.5, 0.3849], ["Ga", 0.6667, 0.8333, 0.3849], ["Ga", 0.5, 0.0, 0.3849], ["Ga", 0.6667, 0.3333, 0.3849], ["Ga", 0.8333, 0.6667, 0.3849], ["Ga", 0.8333, 0.1667, 0.3849], ["N", 0.1667, 0.6667, 0.371], ["N", 0.3333, 1.0, 0.371], ["N", 0.1667, 0.1667, 0.371], ["N", 0.3333, 0.5, 0.371], ["N", 0.5, 0.8333, 0.371], ["N", 0.5, 0.3333, 0.371], ["N", 0.6667, 0.6667, 0.371], ["N", 0.8333, 1.0, 0.371], ["N", 0.6667, 0.1667, 0.371], ["N", 0.8333, 0.5, 0.371], ["N", 0.0, 0.8333, 0.371], ["N", 1.0, 0.3333, 0.371], ["H", 0.3333, 1.0, 0.3487], ["H", 0.1667, 0.1667, 0.3487], ["H", 0.3333, 0.5, 0.3487], ["H", 0.5, 0.8333, 0.3487], ["H", 0.6667, 0.6667, 0.3487], ["H", 0.6667, 0.1667, 0.3487], ["H", 0.8333, 0.5, 0.3487], ["H", 0.0, 0.8333, 0.3487], ["H", 1.0, 0.3333, 0.3487], ["Ga", 0.9942, 0.5046, 0.9996], ["Ga", 0.1659, 0.8363, 0.0056], ["Ga", 0.9968, 0.0032, 0.9997], ["Ga", 0.163, 0.3387, 0.9997], ["Ga", 0.3397, 0.6708, 0.9994], ["Ga", 0.3247, 0.1683, 0.9972], ["Ga", 0.5142, 0.5035, 0.0013], ["Ga", 0.6751, 0.8384, 0.0043], ["Ga", 0.5121, 0.0077, 0.9996], ["Ga", 0.6639, 0.3311, 0.9997], ["Ga", 0.8231, 0.6618, 0.9968], ["Ga", 0.8358, 0.1761, 0.9994], ["N", 0.1694, 0.6692, 0.0129], ["N", 0.3372, 0.0045, 0.0112], ["N", 0.1626, 0.17, 0.0136], ["N", 0.3392, 0.5015, 0.0118], ["N", 0.5032, 0.8371, 0.0147], ["N", 0.4925, 0.3253, 0.0137], ["N", 0.6714, 0.6735, 0.0168], ["N", 0.8376, 0.0107, 0.0148], ["N", 0.6697, 0.1719, 0.0154], ["N", 0.8298, 0.5018, 0.0139], ["N", 0.9989, 0.8367, 0.0137], ["N", 0.0025, 0.3439, 0.0146], ["Ga", 0.1667, 0.6651, 0.0567], ["Ga", 0.336, 0.0029, 0.0561], ["Ga", 0.1661, 0.1672, 0.056], ["Ga", 0.3343, 0.4997, 0.0557], ["Ga", 0.5004, 0.834, 0.0568], ["Ga", 0.499, 0.3316, 0.0561], ["Ga", 0.6679, 0.6672, 0.0578], ["Ga", 0.8346, 0.0026, 0.0569], ["Ga", 0.6679, 0.1679, 0.0568], ["Ga", 0.8324, 0.5004, 0.0561], ["Ga", 0.9974, 0.8334, 0.0566], ["Ga", 0.9999, 0.3344, 0.0564], ["N", 0.0, 0.5, 0.0705], ["N", 0.1667, 0.8333, 0.0705], ["N", 0.0, 0.0, 0.0705], ["N", 0.1667, 0.3333, 0.0705], ["N", 0.3333, 0.6667, 0.0705], ["N", 0.3333, 0.1667, 0.0705], ["N", 0.5, 0.5, 0.0705], ["N", 0.6667, 0.8333, 0.0705], ["N", 0.5, 0.0, 0.0705], ["N", 0.6667, 0.3333, 0.0705], ["N", 0.8333, 0.6667, 0.0705], ["N", 0.8333, 0.1667, 0.0705], ["Ga", 0.0, 0.5, 0.1132], ["Ga", 0.1667, 0.8333, 0.1132], ["Ga", 0.0, 0.0, 0.1132], ["Ga", 0.1667, 0.3333, 0.1132], ["Ga", 0.3333, 0.6667, 0.1132], ["Ga", 0.3333, 0.1667, 0.1132], ["Ga", 0.5, 0.5, 0.1132], ["Ga", 0.6667, 0.8333, 0.1132], ["Ga", 0.5, 0.0, 0.1132], ["Ga", 0.6667, 0.3333, 0.1132], ["Ga", 0.8333, 0.6667, 0.1132], ["Ga", 0.8333, 0.1667, 0.1132], ["N", 0.1667, 0.6667, 0.1271], ["N", 0.3333, 1.0, 0.1271], ["N", 0.1667, 0.1667, 0.1271], ["N", 0.3333, 0.5, 0.1271], ["N", 0.5, 0.8333, 0.1271], ["N", 0.5, 0.3333, 0.1271], ["N", 0.6667, 0.6667, 0.1271], ["N", 0.8333, 1.0, 0.1271], ["N", 0.6667, 0.1667, 0.1271], ["N", 0.8333, 0.5, 0.1271], ["N", 0.0, 0.8333, 0.1271], ["N", 1.0, 0.3333, 0.1271], ["Ga", 0.1667, 0.6667, 0.1697], ["Ga", 0.3333, 1.0, 0.1697], ["Ga", 0.1667, 0.1667, 0.1697], ["Ga", 0.3333, 0.5, 0.1697], ["Ga", 0.5, 0.8333, 0.1697], ["Ga", 0.5, 0.3333, 0.1697], ["Ga", 0.6667, 0.6667, 0.1697], ["Ga", 0.8333, 1.0, 0.1697], ["Ga", 0.6667, 0.1667, 0.1697], ["Ga", 0.8333, 0.5, 0.1697], ["Ga", 0.0, 0.8333, 0.1697], ["Ga", 1.0, 0.3333, 0.1697], ["N", 0.0, 0.5, 0.1837], ["N", 0.1667, 0.8333, 0.1837], ["N", 0.0, 0.0, 0.1837], ["N", 0.1667, 0.3333, 0.1837], ["N", 0.3333, 0.6667, 0.1837], ["N", 0.3333, 0.1667, 0.1837], ["N", 0.5, 0.5, 0.1837], ["N", 0.6667, 0.8333, 0.1837], ["N", 0.5, 0.0, 0.1837], ["N", 0.6667, 0.3333, 0.1837], ["N", 0.8333, 0.6667, 0.1837], ["N", 0.8333, 0.1667, 0.1837], ["Ga", 0.0, 0.5, 0.2263], ["Ga", 0.1667, 0.8333, 0.2263], ["Ga", 0.0, 0.0, 0.2263], ["Ga", 0.1667, 0.3333, 0.2263], ["Ga", 0.3333, 0.6667, 0.2263], ["Ga", 0.3333, 0.1667, 0.2263], ["Ga", 0.5, 0.5, 0.2263], ["Ga", 0.6667, 0.8333, 0.2263], ["Ga", 0.5, 0.0, 0.2263], ["Ga", 0.6667, 0.3333, 0.2263], ["Ga", 0.8333, 0.6667, 0.2263], ["Ga", 0.8333, 0.1667, 0.2263], ["N", 0.1667, 0.6667, 0.2403], ["N", 0.3333, 1.0, 0.2403], ["N", 0.1667, 0.1667, 0.2403], ["N", 0.3333, 0.5, 0.2403], ["N", 0.5, 0.8333, 0.2403], ["N", 0.5, 0.3333, 0.2403], ["N", 0.6667, 0.6667, 0.2403], ["N", 0.8333, 1.0, 0.2403], ["N", 0.6667, 0.1667, 0.2403], ["N", 0.8333, 0.5, 0.2403], ["N", 0.0, 0.8333, 0.2403], ["N", 1.0, 0.3333, 0.2403], ["H", 0.3333, 1.0, 0.2625], ["H", 0.1667, 0.1667, 0.2625], ["H", 0.3333, 0.5, 0.2625], ["H", 0.5, 0.8333, 0.2625], ["H", 0.6667, 0.6667, 0.2625], ["H", 0.6667, 0.1667, 0.2625], ["H", 0.8333, 0.5, 0.2625], ["H", 0.0, 0.8333, 0.2625], ["H", 1.0, 0.3333, 0.2625], ["O", 0.3971, 0.3907, 0.7415], ["O", 0.3398, 0.5015, 0.7867], ["O", 0.7889, 0.8493, 0.7653], ["O", 0.5481, 0.7045, 0.7377], ["O", 0.5932, 0.5813, 0.7785], ["N", 0.4626, 0.525, 0.6833], ["Al", 0.1996, 0.5688, 0.8789], ["O", 0.8395, 0.3754, 0.7991], ["O", 0.0968, 0.3774, 0.8719], ["O", 0.8844, 0.6496, 0.7863], ["O", 0.4129, 0.1385, 0.9043], ["Al", 0.5126, 0.7446, 0.8389], ["O", 0.1214, 0.9188, 0.7014], ["O", 0.0833, 0.2395, 0.7542], ["O", 0.8017, 0.6923, 0.7275], ["O", 0.2509, 0.5337, 0.7296], ["O", 0.4162, 0.1585, 0.8442], ["O", 0.9771, 0.5197, 0.9597], ["O", 0.4649, 0.3811, 0.9385], ["Al", 0.1671, 0.2646, 0.8733], ["O", 0.4295, 0.0331, 0.6948], ["Al", 0.2801, 0.962, 0.7181], ["O", 0.8975, 0.1077, 0.7971], ["O", 0.3976, 0.6944, 0.6505], ["N", 0.0154, 0.9549, 0.8031], ["O", 0.5209, 0.3455, 0.8031], ["O", 0.2366, 0.807, 0.7404], ["O", 0.3157, 0.7509, 0.8913], ["O", 0.8972, 0.7343, 0.9589], ["Si", 0.7029, 0.4609, 0.885], ["Al", 0.8207, 0.9555, 0.671], ["O", 0.5884, 0.6518, 0.8567], ["Al", 0.0361, 0.1832, 0.7171], ["O", 0.3256, 0.625, 0.8409], ["Al", 0.454, 0.5007, 0.8726], ["Al", 0.1662, 0.4264, 0.7655], ["O", 0.02, 0.723, 0.9061], ["Al", 0.4391, 0.4103, 0.7794], ["O", 0.6186, 0.8067, 0.8071], ["O", 0.1905, 0.2155, 0.9102], ["Al", 0.9099, 0.3466, 0.8746], ["Al", 0.7389, 0.8379, 0.7271], ["O", 0.6648, 0.8416, 0.6933], ["O", 0.5893, 0.1362, 0.8063], ["Al", 0.2546, 0.4606, 0.8236], ["O", 0.1201, 0.3209, 0.9597], ["Al", 0.6511, 0.3018, 0.7918], ["N", 0.9278, 0.4001, 0.6516], ["Al", 0.7215, 0.8133, 0.8736], ["O", 0.6379, 0.2881, 0.9585], ["Al", 0.5557, 0.8512, 0.9513], ["O", 0.4763, 0.9947, 0.857], ["Al", 0.0353, 0.7969, 0.8074], ["O", 0.3847, 0.7041, 0.9607], ["Si", 0.9856, 0.2914, 0.6614], ["O", 0.157, 0.8549, 0.6498], ["Al", 0.1422, 0.6191, 0.73], ["O", 0.5425, 0.4155, 0.8818], ["O", 0.3567, 0.5356, 0.897], ["O", 0.5775, 0.0123, 0.9622], ["O", 0.0913, 0.3739, 0.8046], ["O", 0.0601, 0.5059, 0.7603], ["Al", 0.4176, 0.5489, 0.7212], ["O", 0.9, 0.7255, 0.6746], ["Al", 0.7641, 0.6739, 0.7664], ["O", 0.3984, 0.7577, 0.779], ["Al", 0.9665, 0.5422, 0.7861], ["Al", 0.8092, 0.921, 0.8034], ["O", 0.0268, 0.5551, 0.8667], ["O", 0.6082, 0.8773, 0.8643], ["O", 0.3774, 0.3132, 0.6452], ["Al", 0.2845, 0.813, 0.7803], ["Si", 0.6224, 0.4228, 0.9448], ["O", 0.3097, 0.11, 0.739], ["Al", 0.5364, 0.1572, 0.8793], ["O", 0.4778, 0.2934, 0.7015], ["O", 0.528, 0.802, 0.9165], ["O", 0.3242, 0.9514, 0.8041], ["O", 0.8391, 0.8955, 0.8436], ["Al", 0.8764, 0.3995, 0.69], ["O", 0.2609, 0.2368, 0.7949], ["Al", 0.3436, 0.6539, 0.9212], ["Si", 0.0506, 0.8722, 0.6703], ["Al", 0.8418, 0.8485, 0.9423], ["O", 0.8494, 0.2213, 0.9612], ["O", 0.8783, 0.3088, 0.9129], ["O", 0.5775, 0.2588, 0.6526], ["Si", 0.4495, 0.05, 0.8258], ["O", 0.6616, 0.3459, 0.7549], ["Si", 0.3324, 0.2445, 0.7211], ["Al", 0.5452, 0.7123, 0.6678], ["O", 0.1457, 0.3437, 0.6497], ["Al", 0.3493, 0.2209, 0.9232], ["O", 0.9873, 0.9666, 0.6544], ["O", 0.9762, 0.0126, 0.9583], ["Al", 0.4971, 0.8994, 0.8884], ["N", 0.9775, 0.5686, 0.7098], ["O", 0.8151, 0.5941, 0.8663], ["O", 0.6947, 0.8296, 0.964], ["Al", 0.9041, 0.2592, 0.8129], ["O", 0.9778, 0.2938, 0.6972], ["N", 0.0415, 0.816, 0.8476], ["Al", 0.5516, 0.4104, 0.6684], ["O", 0.2609, 0.1492, 0.9587], ["O", 0.8772, 0.1286, 0.6509], ["O", 0.1546, 0.5334, 0.9208], ["Al", 0.0132, 0.3928, 0.9396], ["Al", 0.6308, 0.3209, 0.7192], ["O", 0.8945, 0.0096, 0.7096], ["O", 0.5767, 0.0245, 0.6508], ["Al", 0.5142, 0.6986, 0.7766], ["Al", 0.7085, 0.1813, 0.9358], ["O", 0.7265, 0.4712, 0.6939], ["Si", 0.8646, 0.6266, 0.7034], ["O", 0.697, 0.2293, 0.6975], ["N", 0.3184, 0.3699, 0.8478], ["O", 0.0934, 0.1009, 0.8567], ["Al", 0.1179, 0.171, 0.9454], ["O", 0.7058, 0.3205, 0.8742], ["O", 0.6079, 0.0769, 0.9055], ["O", 0.8098, 0.8422, 0.9061], ["O", 0.1188, 0.7022, 0.7972], ["O", 0.6499, 0.5248, 0.6391], ["Al", 0.0766, 0.1374, 0.7877], ["Al", 0.2918, 0.3648, 0.6709], ["Si", 0.9861, 0.682, 0.872], ["Si", 0.5616, 0.1256, 0.6739], ["N", 0.2069, 0.2404, 0.7002], ["O", 0.6514, 0.5228, 0.9736], ["O", 0.853, 0.2247, 0.8477], ["Al", 0.3669, 0.2626, 0.8264], ["Al", 0.9254, 0.6195, 0.935], ["O", 0.7006, 0.8196, 0.6448], ["Si", 0.0094, 0.9509, 0.842], ["N", 0.75, 0.4993, 0.9207]]}, "definitions": "The barrier for holes is the channel's valence edge less the insulator's, and that for electrons is the insulator's conduction edge less the channel's. By our own rule, the glass's valence edge passes over one filled level for every 20 anions, which in oxides usually puts it 0.2 to 0.7 eV under the highest, and with nitrogen can put it further. Its conduction edge passes over up to as many empty levels that are spread over fewer than ten atoms.", "run_times": ["r²SCAN and HSE06 on the channel's crystal (4 atoms): 11 s on 16 vCPUs (Intel Xeon).", "melt, quench and vibrations of the glass with PET-MAD, 6 runs (126 atoms): 1,116 to 2,886 s each on 4 vCPUs (AMD EPYC, Intel Xeon).", "r²SCAN relaxation of the glass in the DFT code, 6 runs (126 atoms): 120 to 196 s each on 16 vCPUs (AMD EPYC, Intel Xeon).", "levels of the glass in the DFT code, once with HSE06 and twice with dielectric-dependent PBE0, 6 runs (126 atoms): 139 to 372 s each on 16 vCPUs (AMD EPYC).", "melt and quench of the insulator on the channel with PET-MAD, 10 runs (303 atoms): 729 to 2,901 s each on 16 vCPUs (AMD EPYC, Intel Xeon).", "r²SCAN relaxation of the stack in the DFT code, 10 runs (393 atoms): 311 to 972 s each on 16 vCPUs (AMD EPYC, Intel Xeon)."]}